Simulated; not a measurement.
{"formula": "ZrNi2Si3", "space_group": "I4/mmm", "property": "relaxed structure and formation energy", "method": {"name": "r²SCAN", "program": "dft", "known_error": "On alloys and other crystals with few anions or none in our tests, it missed measured formation enthalpies by 0.05 eV per atom and volumes by 1.5% on average. Its competing phases and elements may have used any of our builds. Put on one zero, their energies agreed within 0.13 meV per atom in nine of ten, but about one magnetic run in fifty ended in another state."}, "notes": ["A learned potential took the relaxation's first steps, and DFT finished it. No distortion of lower symmetry was looked for, except any that an order of spins or orbitals brings, so the crystal may be unstable against one.", "The hull is built from a list of measured and predicted phases of these elements, in the same method. Most of those were relaxed by a learned potential and then loosely by DFT, which in a few left the potential's cell as it was.", "In our tests the cohesive energies of 22 transition metals missed by 0.4 eV per atom on average, and a compound carries its elements' errors in proportion.", "The states at the Fermi level are averaged over about 0.1 eV.", "A label such as Ni1 counts that element's sites, in the structure's order.", "The formation energy is relative to ω-Zr (lower in r²SCAN than its usual form), ferromagnetic fcc Ni and diamond Si.", "Our list of phases has no other structure of this formula, so none was compared."], "structure": {"cell": {"a": 3.785, "c": 23.358}, "sites": [["Zr", "4e", 0, 0, 0.1498], ["Ni", "4d", 0, 0.5, 0.25], ["Ni", "4e", 0, 0, 0.4003], ["Si", "4e", 0, 0, 0.3046], ["Si", "8g", 0, 0.5, 0.0504]], "relaxed_in": "r²SCAN", "before_relaxation": {"source": "a calculated one, made by putting other elements into a structure from the Materials Project or the Crystallography Open Database and relaxing it with the learned potential PET-OMat", "space_group": "I4/mmm", "cell": {"a": 3.819, "c": 23.318}, "sites": [["Zr", "4e", 0, 0, 0.15], ["Ni", "4d", 0, 0.5, 0.25], ["Ni", "4e", 0, 0, 0.3997], ["Si", "4e", 0, 0, 0.3042], ["Si", "8g", 0, 0.5, 0.0506]]}}, "values": {"formation_energy_eV_per_atom": -0.715, "energy_above_hull_meV_per_atom": 0, "cohesive_energy_eV_per_atom": 5.55, "band_gap_eV": 0.0, "states_at_fermi_level_per_eV_per_atom": 0.33, "unenhanced_sommerfeld_coefficient_mJ_per_K2_per_mol_of_atoms": 0.77, "density_g_per_cm3": 5.81, "volume_Å3_per_atom": 13.94, "magnetic_order": "none", "dimensions_of_bonding": 3, "is_polar": false, "nearest_neighbours_Å": {"Ni–Si": 2.21, "Zr–Si": 2.88}, "neighbours": {"Zr": "8 Si (4 at 2.88 and 4 at 2.99 Å), 8 Ni (4 at 2.92 and 4 at 3.01 Å) and 4 Zr at 3.78 Å [1 more Si at 3.62 Å]", "Ni1": "4 Si at 2.28 Å, 4 Ni at 2.68 Å and 4 Zr at 3.01 Å [distorted cuboctahedron]", "Ni2": "5 Si (4 at 2.21 and 1 at 2.24 Å) and 4 Zr at 2.92 Å", "Si1": "5 Ni (1 at 2.24 and 4 at 2.28 Å) and 4 Zr at 2.88 Å", "Si2": "2 Ni at 2.21 Å, 1 Si at 2.36 Å and 2 Zr at 2.99 Å [4 more Si at 2.68 Å]"}, "lowest_mixture_of_other_formulas": [{"formula": "ZrNi2Si2", "space_group": "I4/mmm", "share_of_atoms": 0.833, "formation_energy_eV_per_atom": -0.844, "structure_is_from": "the Materials Project"}, {"formula": "Si", "share_of_atoms": 0.167}], "energy_above_that_mixture_meV_per_atom": -11}, "notes_on_the_results": {"notes": ["The relaxed crystal is itself among the listed phases, one from Alexandria.", "No lower state came from starting with parallel or opposed spins."]}, "run_times": {"relaxation_and_ground_state": ["r²SCAN single point, 11 runs: from 4 s (12 atoms, 200 k-points, light settings) to 84 s (24 atoms, 100 k-points, spin-polarised, light settings) on 4 vCPUs, summing to 4.6 min.", "r²SCAN relaxation (12 atoms, 256 k-points, 5 steps): 9 s on 4 vCPUs (AMD EPYC 9R45).", "r²SCAN single point with band energies (12 atoms, 256 k-points, bands at 119 k-points): 44 s on 4 vCPUs (Intel Xeon Platinum 8259CL).", "Together these used 22 vCPU-minutes."]}}